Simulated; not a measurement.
{"material": "amorphous Si₈₀H₂₀ at 2.196 g/cm³", "family": "covalent amorphous films", "design": {"base": "Si", "second": "H", "second_percent": 20, "third": null, "third_percent": 0, "fourth": null, "fourth_percent": 0, "packing": 98}, "nominal_atomic_percent": {"H": 20.0, "Si": 80.0}, "method": "One cell of this glass, which learned potentials quenched from the melt and DFT then relaxed. One cell's values scatter about the glass's. Springs hindered gas molecules from forming while it was hot, and where there is Si they also hinder any O from bonding to C or H. The density is an input. So fast a quench leaves far more dangling bonds than a real film has, and the composition may really crystallise or unmix. VASP then calculated the cells in r²SCAN+rVV10 at one k-point, without spin. A cell counts as relaxed if no force is over 0.15 eV/Å. A learned potential proposes how the ions follow a strain or a field, and directions in which it slides are pinned. That can leave one cell's modulus a fifth too high. The moduli are Voigt's averages, an upper bound. Neighbours are counted within 0.4 Å of the sum of their covalent radii but not across four-membered rings, and their means are over the atoms other than hydrogen. The mean bond length averages each kind of bond's median, and leaves out bonds to hydrogen. The formation energy is from the elements' crystals and molecules, whose runs had their own cutoff and k-meshes, with no correction. The electrons' responses are plain r²SCAN's. The spectrum is of independent electrons on a finer mesh, with the empty bands raised by HSE06's shift. The index is at 633 nm, from ε∞ in a finite field, with that spectrum's dispersion. A defect's absorption can pull a cell's index below √ε∞.", "check_against_measurements": {"summary": "Against measurements on deposited films, at their measured densities, this method's mean error, and its root-mean-square error in a change, were: Young's modulus 15% high and 31% (9 cases, and 4 with no value); index 31% high and 76% (10 cases, and 7 with no value); dielectric constant κ 4% low and 23% (13 cases, and 1 with no value). Over amorphous materials of all sorts, they were 1% high and 2% for 50 bond lengths, and 1% high and 13% for 53 coordination numbers. The index did no better than predicting no change. No formation energy or thermal conductivity was compared.", "properties": {"Young's modulus": {"bar": "missed, with an error in a change of 31%, against a bar of 22% and 143% for predicting no change", "least_change_taken_as_resolved": "37%"}, "dielectric constant κ": {"bar": "missed, with an error in a change of 23%, against a bar of 15% and 40% for predicting no change", "least_change_taken_as_resolved": "27%"}, "mean bond length": {"bar": "missed, with an error in a change of 2.7% among films, against a bar of 2% and 22% for predicting no change", "least_change_taken_as_resolved": "4%"}, "mean coordination number": {"bar": "missed, with an error in a change of 13% (15% among films), against a bar of 10% and 69% for predicting no change", "least_change_taken_as_resolved": "17%"}}, "failed": {"refractive index": "an error in a change of 76%, against a bar of 3.5% and 18% for predicting no change"}}, "atoms_in_the_cell": {"H": 24, "Si": 95}, "density_g_per_cm3": 2.196, "youngs_modulus_gpa": 92.055, "mean_coordination": 4.0, "mean_bond_length_angstrom": 2.337, "formation_energy_ev_per_atom": 0.228, "pressure_gpa": 2.484, "bulk_modulus_gpa": 63.01, "shear_modulus_gpa": 36.631, "failures": [], "structure_from_the_learned_potential": {"cubic_cell_side_angstrom": 12.674, "positions_angstrom": {"H": [[12.351, 1.926, 9.069], [9.618, 3.589, 6.729], [8.319, 8.409, 8.34], [6.505, 0.958, 8.916], [7.18, 3.319, 7.331], [8.536, 4.913, 8.985], [6.343, 10.113, 7.752], [7.931, 7.323, 10.422], [11.184, 12.144, 8.915], [10.447, 6.186, 3.435], [11.872, 2.618, 6.123], [9.717, 6.814, 9.457], [7.977, 12.291, 10.187], [10.163, 1.21, 9.6], [8.399, 5.603, 6.437], [7.252, 2.191, 5.272], [9.648, 10.07, 7.99], [9.578, 1.611, 5.467], [5.388, 11.944, 8.252], [11.004, 3.256, 8.34], [5.763, 10.763, 9.653], [8.805, 12.007, 5.55], [6.733, 12.64, 5.937], [9.073, 8.387, 5.349]], "Si": [[10.999, 6.312, 8.91], [0.438, 1.159, 3.662], [7.9, 6.001, 2.694], [2.326, 7.814, 6.675], [5.521, 4.81, 9.588], [2.736, 11.407, 6.936], [4.874, 7.828, 2.465], [4.672, 2.298, 12.502], [2.124, 9.586, 8.251], [2.014, 6.287, 10.081], [4.088, 1.538, 4.99], [4.084, 12.631, 8.36], [2.973, 11.372, 2.031], [5.105, 11.723, 1.03], [2.987, 5.519, 12.161], [11.418, 12.195, 7.184], [11.179, 12.518, 3.491], [11.763, 8.319, 11.882], [0.943, 5.896, 6.688], [7.622, 1.421, 2.208], [2.839, 9.696, 10.612], [1.614, 4.227, 5.219], [8.759, 7.571, 1.177], [9.05, 4.321, 3.759], [7.942, 2.629, 11.137], [4.564, 7.409, 7.156], [10.746, 8.362, 5.665], [0.939, 0.248, 7.065], [5.784, 3.821, 7.447], [11.288, 6.33, 6.617], [4.145, 2.104, 7.313], [2.051, 4.086, 1.148], [4.363, 10.666, 5.387], [4.912, 3.228, 3.589], [4.247, 6.758, 9.353], [0.713, 4.919, 3.175], [10.557, 4.73, 0.213], [4.891, 6.72, 0.303], [9.897, 1.138, 1.962], [1.653, 6.999, 0.774], [0.793, 2.585, 12.589], [11.62, 3.35, 11.401], [6.808, 8.771, 1.533], [12.608, 9.516, 8.807], [0.574, 2.17, 5.737], [10.438, 3.388, 2.115], [9.685, 9.657, 1.878], [3.329, 12.07, 10.59], [9.001, 10.904, 0.041], [3.891, 3.658, 10.81], [1.204, 4.689, 8.648], [12.668, 7.508, 9.932], [12.44, 12.007, 12.119], [2.639, 2.93, 8.891], [12.664, 2.844, 2.171], [6.759, 5.204, 0.825], [3.567, 9.62, 3.449], [5.339, 5.637, 5.901], [2.503, 6.533, 3.032], [6.545, 12.141, 2.827], [5.141, 0.23, 11.724], [1.443, 0.658, 11.32], [6.821, 2.865, 0.479], [11.603, 11.048, 10.175], [6.352, 6.896, 4.149], [8.242, 8.634, 9.802], [8.604, 5.819, 12.216], [7.221, 2.88, 3.953], [2.676, 0.703, 3.23], [5.817, 9.323, 6.618], [9.978, 9.638, 11.02], [5.644, 12.515, 4.928], [1.909, 8.33, 4.442], [6.701, 10.412, 12.638], [6.958, 0.703, 10.299], [0.864, 10.806, 1.111], [6.334, 9.7, 10.506], [10.042, 1.731, 10.988], [3.681, 4.966, 4.443], [10.016, 0.195, 5.494], [1.272, 9.076, 12.335], [11.984, 6.54, 0.676], [10.948, 9.954, 7.269], [11.777, 6.638, 2.94], [4.677, 8.232, 11.065], [7.787, 10.144, 3.178], [12.314, 8.632, 4.006], [11.711, 4.176, 9.264], [1.02, 1.295, 9.157], [3.557, 2.441, 1.853], [11.78, 10.401, 2.629], [7.765, 4.782, 10.252], [9.601, 4.854, 5.959], [7.412, 8.765, 5.026], [10.315, 0.151, 12.615]]}}, "structure_relaxed_by_dft": {"cubic_cell_side_angstrom": 12.674, "positions_angstrom": {"H": [[12.319, 1.939, 9.124], [9.65, 3.599, 6.731], [8.304, 8.363, 8.368], [6.467, 0.985, 8.904], [7.212, 3.306, 7.352], [8.541, 4.938, 8.962], [6.313, 10.093, 7.801], [7.938, 7.354, 10.515], [11.15, 12.154, 9.482], [10.458, 6.205, 3.484], [11.82, 2.627, 6.076], [9.725, 6.812, 9.403], [7.977, 12.309, 10.187], [10.117, 1.259, 9.504], [8.441, 5.648, 6.415], [7.246, 2.192, 5.299], [9.564, 10.007, 7.934], [9.502, 1.548, 5.213], [5.369, 11.919, 8.22], [11.001, 3.229, 8.33], [5.791, 10.822, 9.68], [8.771, 11.92, 5.363], [6.744, 12.635, 5.969], [9.233, 8.391, 5.294]], "Si": [[11.016, 6.31, 8.883], [0.438, 1.132, 3.657], [7.908, 6.01, 2.694], [2.331, 7.812, 6.671], [5.509, 4.816, 9.575], [2.667, 11.424, 6.906], [4.908, 7.805, 2.472], [4.672, 2.308, 12.496], [2.091, 9.593, 8.232], [2.012, 6.317, 10.078], [4.112, 1.553, 4.979], [4.065, 12.618, 8.331], [3.003, 11.356, 2.055], [5.117, 11.735, 1.032], [2.978, 5.508, 12.147], [11.24, 12.345, 7.178], [11.193, 12.485, 3.406], [11.75, 8.266, 11.91], [0.963, 5.88, 6.696], [7.625, 1.431, 2.215], [2.832, 9.693, 10.591], [1.603, 4.183, 5.225], [8.81, 7.57, 1.207], [9.069, 4.331, 3.765], [7.945, 2.651, 11.126], [4.571, 7.411, 7.134], [10.82, 8.428, 5.691], [0.809, 0.21, 7.06], [5.813, 3.81, 7.446], [11.329, 6.356, 6.596], [4.155, 2.094, 7.31], [2.045, 4.075, 1.167], [4.347, 10.68, 5.406], [4.953, 3.234, 3.582], [4.24, 6.774, 9.328], [0.697, 4.878, 3.184], [10.552, 4.725, 0.197], [4.866, 6.736, 0.271], [9.904, 1.153, 1.91], [1.681, 7.018, 0.774], [0.816, 2.582, 12.547], [11.622, 3.344, 11.387], [6.84, 8.759, 1.561], [12.571, 9.551, 8.808], [0.527, 2.145, 5.744], [10.441, 3.402, 2.104], [9.679, 9.687, 1.898], [3.317, 12.072, 10.582], [9.015, 10.915, 0.047], [3.885, 3.647, 10.796], [1.203, 4.686, 8.673], [12.66, 7.529, 9.92], [12.465, 12.034, 12.224], [2.621, 2.898, 8.89], [12.651, 2.759, 2.107], [6.734, 5.214, 0.837], [3.622, 9.593, 3.464], [5.354, 5.623, 5.897], [2.501, 6.477, 3.05], [6.546, 12.152, 2.843], [5.139, 0.242, 11.716], [1.436, 0.646, 11.311], [6.829, 2.879, 0.481], [11.669, 11.007, 10.316], [6.391, 6.914, 4.183], [8.257, 8.642, 9.827], [8.581, 5.822, 12.216], [7.245, 2.881, 3.978], [2.691, 0.706, 3.232], [5.786, 9.346, 6.635], [9.996, 9.594, 11.074], [5.655, 12.513, 4.957], [1.946, 8.312, 4.427], [6.715, 10.407, 12.666], [6.954, 0.725, 10.283], [0.902, 10.791, 1.132], [6.354, 9.735, 10.511], [10.041, 1.735, 10.919], [3.681, 4.933, 4.445], [9.969, 0.134, 5.347], [1.255, 9.079, 12.315], [11.997, 6.51, 0.701], [10.906, 10.078, 7.278], [11.792, 6.63, 2.97], [4.702, 8.245, 11.027], [7.782, 10.157, 3.215], [12.363, 8.632, 4.014], [11.696, 4.169, 9.25], [0.972, 1.278, 9.148], [3.572, 2.436, 1.864], [11.806, 10.355, 2.603], [7.763, 4.799, 10.225], [9.638, 4.867, 5.955], [7.409, 8.795, 5.076], [10.3, 0.173, 12.564]]}}, "run_times": ["melt and quenches on learned NEPs in LAMMPS, and an anneal on PET-MAD-S 1.6, 6 runs (113 to 119 atoms): 5,018 to 6,293 s each on 4 vCPUs (AMD EPYC).", "r²SCAN+rVV10 relaxation in VASP, 6 runs (113 to 119 atoms): 336 to 1,325 s each on 16 vCPUs (AMD EPYC).", "r²SCAN response to a field in VASP, with no result: 64 s on 16 vCPUs (AMD EPYC).", "r²SCAN+rVV10 elastic constants in VASP, 6 runs (113 to 119 atoms): 514 to 966 s each on 16 vCPUs (AMD EPYC, Intel Xeon).", "HSE06 levels in VASP, 4 runs (113 to 119 atoms): 66 to 95 s each on 16 vCPUs (AMD EPYC, Intel Xeon).", "r²SCAN optical spectrum in VASP, 4 runs (113 to 119 atoms): 215 to 362 s each on 16 vCPUs (AMD EPYC, Intel Xeon).", "r²SCAN response to a field in VASP, 3 runs (113 to 119 atoms): 749 to 1,468 s each on 16 vCPUs (AMD EPYC, Intel Xeon).", "r²SCAN+rVV10 force constants in VASP, 3 runs (113 to 119 atoms): 487 to 523 s each on 16 vCPUs (AMD EPYC)."]}